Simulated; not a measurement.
{"material": "amorphous La₅₁Ti₄₉ oxide", "nominal_atomic_percent": {"La": 18.58, "O": 63.57, "Ti": 17.85}, "how_its_cells_were_made": "The learned potential PET-MAD-S 1.6 cooled 6 melts of about 97 atoms (starting temperature 3600 to 4000 K) at 80 to 89 K/ps, with its pressure corrected to DFT's, to 45% of their starting temperature, and then to 300 K in a few ps. VASP, in r²SCAN+rVV10 without spin, then relaxed each glass's atoms and volume at 0 K. Springs kept the hot anions from pairing. So fast a quench leaves more disorder than a real glass has, and the composition may really crystallise or unmix.", "cell": "Number 5 of 6. One cell's values scatter about the glass's.", "atoms_in_the_cell": {"La": 18, "O": 61, "Ti": 17}, "structure": {"method": "A learned potential's quench, last relaxed in r²SCAN+rVV10 by our DFT code.", "cubic_cell_side_angstrom": 11.119, "positions_angstrom": {"La": [[1.16, 10.24, 4.8], [5.63, 2.57, 10.01], [10.07, 7.51, 5.68], [6.19, 8.51, 7.68], [8.14, 10.61, 5.03], [9.65, 7.59, 9.68], [2.0, 7.84, 8.08], [9.4, 3.86, 4.23], [0.34, 0.9, 9.14], [6.06, 9.95, 0.24], [4.22, 4.91, 6.69], [1.97, 2.67, 4.61], [5.73, 2.32, 3.98], [4.24, 0.66, 7.03], [8.86, 1.49, 1.08], [11.07, 4.57, 7.6], [3.91, 5.06, 1.89], [1.5, 7.58, 0.87]], "O": [[10.69, 2.06, 11.01], [4.36, 7.07, 8.34], [1.97, 0.75, 0.23], [9.73, 4.01, 1.46], [2.42, 6.56, 2.83], [10.08, 5.06, 9.81], [1.23, 9.64, 2.32], [7.67, 8.55, 1.33], [8.26, 10.88, 2.62], [11.01, 6.88, 7.69], [2.18, 5.37, 8.28], [9.35, 8.47, 3.46], [5.71, 7.55, 10.92], [10.21, 9.92, 5.67], [8.37, 7.37, 7.44], [10.04, 10.09, 9.17], [4.33, 6.94, 5.16], [2.75, 0.53, 2.68], [2.33, 5.19, 5.29], [7.6, 9.09, 9.54], [6.45, 5.79, 6.12], [4.14, 2.76, 5.71], [8.33, 3.84, 7.77], [3.42, 9.51, 0.5], [5.37, 7.06, 2.59], [7.43, 10.6, 7.31], [10.31, 10.62, 0.93], [9.25, 1.31, 8.18], [2.07, 0.83, 5.98], [4.39, 4.41, 9.13], [4.82, 10.1, 9.27], [1.39, 7.94, 5.58], [1.27, 4.93, 0.36], [10.25, 7.84, 1.14], [7.73, 3.2, 10.88], [3.45, 3.3, 0.14], [2.03, 10.25, 8.83], [5.59, 0.12, 4.93], [6.7, 5.87, 8.88], [7.55, 0.48, 10.44], [6.19, 2.03, 7.84], [4.87, 1.04, 0.7], [3.67, 2.87, 2.72], [7.92, 2.06, 5.39], [10.51, 5.97, 3.5], [8.34, 6.15, 0.82], [3.22, 9.04, 3.94], [1.07, 3.35, 9.42], [9.21, 5.34, 5.99], [7.74, 6.15, 3.33], [6.02, 5.09, 0.76], [11.11, 3.26, 5.57], [0.18, 1.18, 3.02], [5.18, 10.01, 2.64], [3.39, 6.09, 10.8], [7.5, 3.12, 2.53], [4.29, 9.5, 6.39], [0.82, 7.89, 9.97], [6.56, 8.56, 5.01], [3.58, 1.32, 9.22], [5.4, 4.74, 3.94]], "Ti": [[5.0, 9.47, 4.7], [8.35, 10.7, 8.96], [7.79, 5.62, 7.3], [9.38, 6.78, 2.45], [3.35, 1.8, 1.19], [2.59, 6.88, 4.6], [3.43, 9.96, 2.32], [6.06, 6.37, 4.24], [9.17, 9.44, 1.91], [0.78, 0.18, 1.66], [6.62, 6.92, 1.23], [5.05, 6.16, 9.73], [7.92, 2.18, 7.27], [7.8, 4.32, 1.1], [2.51, 4.54, 9.91], [10.89, 3.98, 10.98], [3.28, 10.78, 9.98]]}}, "density": {"method": "The volume that VASP's r²SCAN+rVV10 gave after the learned potential's quench.", "known_error": "It was 4% from the measured density (root mean square) in 45 oxide glasses and dense films.", "g_per_cm3": 5.18}, "thermal_conductivity": {"method": "Calculated by the harmonic theory of Allen and Feldman, in r²SCAN+rVV10 without spin, by our plane-wave PAW DFT code. That relaxed the cell's atoms again at its volume, to 0.003 eV/Å, and found its force constants by perturbation theory, at 500 eV and Γ. They were interpolated to 4×4×4 wavevectors, with the long-ranged forces of the Born charges. A mode's diffusivity sums its couplings to the others by the heat flux, and we gave that sum's delta function a Gaussian's standard deviation of 1.1 meV, which is four spacings of the lower half of the modes. The modes have Bose–Einstein statistics, and the structure is frozen at every temperature. Anharmonicity, the long free paths of sound waves, any electrons' heat and a film's interfaces are left out.", "known_error": "It usually reads low, and it failed its check on films. For about 55 bulk oxide glasses at room temperature, it gave a median 0.8 of the measured value, and 0.65 to 1.1 for eight in ten. About a quarter of those were measured as diffusivities, which we multiplied by our own heat capacities. For 19 oxide and nitride films the median was 0.8 too, but that range was 0.5 to 1.6, and it predicted the changes between one laboratory's films no better than assuming none. In–Zn and In–Ga–Zn oxides read 0.45 to 0.75, and no oxide of Hf or Zr could be checked. Other temperatures are nearly unchecked, and the cold values can be much lower still, as Si₃N₄'s was at 100 K.", "at_300_k_w_per_m_k": 0.758, "along_x_y_and_z_at_300_k_w_per_m_k": [0.796, 0.781, 0.698], "by_temperature_w_per_m_k": {"100 K": 0.385, "150 K": 0.526, "200 K": 0.63, "250 K": 0.705, "300 K": 0.758, "400 K": 0.824, "500 K": 0.861, "600 K": 0.884}}, "dielectric_response": {"method": "Perturbation theory in r²SCAN+rVV10 by our DFT code, on a shifted 2×2×2 mesh, with the ions' part from the harmonic modes at Γ. One soft mode can dominate that part in a cell.", "known_error": "These weren't themselves checked against measurements. In 356 oxide cells both constants were a median 2% above those of a method in VASP, whose static constant erred by about 25% against measured oxides. That one was 1.6 to 1.8 times too high for five of nine films with much La or Zr, and only 0.4 to 0.6 of the four highest measured constants, those of Nb₂O₅, SrTa₂O₆, LaLuO₃ and a bismuth borate.", "electronic_dielectric_constant": 4.44, "static_dielectric_constant": 23.2, "mean_born_charges_e": {"La": 4.25, "O": -2.49, "Ti": 4.43}}, "run_times": ["r²SCAN+rVV10 relaxation, perturbation theory with a field and Allen–Feldman sums in our DFT code (96 atoms): 614 s on 16 vCPUs (AMD EPYC)."]}